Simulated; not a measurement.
{"formula": "Fe2PdAu", "space_group": "P4/mmm", "property": "plasma frequency and Fermi velocity", "method": {"name": "r²SCAN", "program": "The DFT code and BoltzTraP2 26.3.1", "known_error": "In our tests on 28 metals, its plasma frequencies missed the measured ones by 13% in the median and were mostly too high, most of all in the magnets Fe and FeSn, at 1.7 and 2.6 times the measured."}, "notes": ["BoltzTraP2 interpolated the bands from 320 irreducible k-points. The sums over the Fermi surface are at 300 K, without spin–orbit coupling. The plasma frequency is Drude's, unscreened. All electrons are taken to have one mean free path λ, which isn't calculated. Correlations that make electrons heavier are left out.", "These are the figures of the magnetic order that is given, and can change much with that order.", "The remaining notes are on the crystal's structure and ground state.", "r²SCAN puts the magnetic metals Cr, Fe and Co too low in energy beside many of their compounds, so one that has been made can seem unstable, most of all where that element is among its competing phases.", "r²SCAN can give a metal moments that are too large, or that the real one lacks, and can choose the wrong order."], "values": {"plasma_frequency_eV": 5.78, "rms_fermi_velocity_1e5_m_per_s": 5.74, "resistivity_times_mean_free_path_1e-16_ohm_m2": 10.5, "lowest_plasma_frequency_eV": 5.73, "highest_plasma_frequency_eV": 5.81, "resistivity_times_mean_free_path_along_best_axis_1e-16_ohm_m2": 10.1, "resistivity_times_mean_free_path_along_worst_axis_1e-16_ohm_m2": 11.2, "spin_polarisation_of_current_percent": 33}, "structure": {"cell": {"a": 3.831, "c": 3.898}, "sites": [["Fe", "2e", 0, 0.5, 0.5], ["Pd", "1a", 0, 0, 0], ["Au", "1c", 0.5, 0.5, 0]], "relaxed_in": "r²SCAN", "starting_structure": "a calculated one from the Alexandria database"}, "ground_state": {"method": "r²SCAN", "program": "dft", "energy_above_hull_meV_per_atom": 51, "magnetic_order": "ferromagnetic"}, "notes_on_the_results": {"notes": ["The plasma frequency is 5.81 eV in the ab plane and 5.73 along c, with a root mean square of 5.78.", "The resistivity times λ is 10.1 × 10⁻¹⁶ Ω m² in the ab plane and 11.2 along c, with a harmonic mean of 10.5.", "The mean plasma frequency is 4.72 eV for the majority spin and 3.35 eV for the minority spin, which add in squares. In these sums the two spins have 0.09 and 0.46 states per eV and atom, with root-mean-square velocities of 11.4 and 3.65 × 10⁵ m/s. With one relaxation time, the current's spin polarisation is 33%, in favour of the majority spin."]}, "run_times": {"this_property": ["r²SCAN single point with band energies (4 atoms, 3,456 k-points, bands at 128 k-points, spin-polarised): 56 s on 4 vCPUs (Intel Xeon).", "r²SCAN single point with band energies, 2 runs (4 atoms, 3,456 k-points, bands at 320 k-points, spin-polarised): 12 to 15 s each on 16 vCPUs (AMD EPYC).", "BoltzTraP2, band interpolation and Boltzmann transport, 2 runs (4 atoms, 10 bands): 22 s (128 irreducible k-points) and 25 s (320 irreducible k-points) on 4 vCPUs (Intel Xeon).", "Together these used 14 vCPU-minutes."]}}